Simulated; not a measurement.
{"formula": "Rb3LiCe2Se6", "space_group": "C2/m", "property": "electric field gradients and quadrupole couplings", "method": {"name": "r²SCAN+rVV10", "program": "dft", "known_error": "In our tests on 74 crystals, 83 quadrupole couplings of various elements lay typically 10% from the measured ones, and within 25% four times in five, though small ones can be far off."}, "notes": ["The gradients are for atoms at rest. Vzz is the tensor's principal value of largest size. A coupling is the size of eQVzz/h, for the isotope's tabulated quadrupole moment Q (Stone, IAEA, INDC(NDS)-0833, 2021). A site's number counts its element's sites in the structure's order.", "Spin–orbit coupling is left out, which can move the gradients at and beside Ce. In our tests it moved some heavy elements' by next to nothing, and Bi's in Bi₂Se₃ by over half.", "The remaining notes are on the crystal's structure and ground state.", "r²SCAN leaves the 4f electron of trivalent Ce at the Fermi level, which can make an insulator a metal. A partly filled 4f shell has several states in r²SCAN, and a calculation can end in one that is up to 0.1 eV per atom above the lowest.", "The gap in r²SCAN+rVV10 is typically 20 to 30% too narrow, by our tests."], "caution": "The crystal's structure or ground state is in some doubt; see the notes after the results.", "values": {"sites": {"Rb1": {"Vzz_1e21_V_per_m2": -5.65, "asymmetry": 0.08, "isotope": "87Rb", "quadrupole_coupling_size_MHz": 18.2, "highest_NQR_line_MHz": 9.13}, "Rb2": {"Vzz_1e21_V_per_m2": -5.47, "asymmetry": 0.01, "isotope": "87Rb", "quadrupole_coupling_size_MHz": 17.7, "highest_NQR_line_MHz": 8.84}, "Li": {"Vzz_1e21_V_per_m2": 0.028, "asymmetry": 0.37, "Vzz_axis": "at 67° to its shortest bond (to Se)", "isotope": "7Li", "quadrupole_coupling_size_MHz": 0.027, "highest_NQR_line_MHz": 0.014}, "Ce": {"Vzz_1e21_V_per_m2": 4.98, "asymmetry": 0.08}, "Se1": {"Vzz_1e21_V_per_m2": 0.33, "asymmetry": 0.05}, "Se2": {"Vzz_1e21_V_per_m2": 0.52, "asymmetry": 0.44}}}, "structure": {"cell": {"a": 7.369, "b": 12.775, "c": 8.189, "beta": 107.26}, "sites": [["Rb", "2a", 0, 0, 0], ["Rb", "4g", 0, 0.3405, 0], ["Li", "2d", 0, 0.5, 0.5], ["Ce", "4h", 0, 0.1672, 0.5], ["Se", "4i", 0.2213, 0, 0.6926], ["Se", "8j", 0.2386, 0.327, 0.6977]], "relaxed_in": "r²SCAN+rVV10", "starting_structure": "a calculated one from the Alexandria database"}, "ground_state": {"method": "r²SCAN+rVV10", "program": "dft", "energy_above_hull_meV_per_atom": 33, "magnetic_order": "none"}, "notes_on_the_results": {"notes": ["The remaining notes are on the crystal's structure and ground state.", "Its Ce comes out tetravalent, with no moment, which is doubtful in a compound without N, O, F or Cl: in our tests Ce was trivalent in all 30 such compounds that had a gap and a measured structure, though most of their formulas ask for that. So the real crystal, if it exists, may have moments on Ce, and then a narrower gap or none, whatever the method's usual error."]}, "run_times": {"this_property": ["r²SCAN+rVV10 single point with electric field gradients (12 atoms, 108 k-points): 18 s on 16 vCPUs (AMD EPYC)."]}}